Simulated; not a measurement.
{"step": "As–H + H in a bond of the channel → bare As + H₂, in a cell of charge +1", "site": "a dangling bond on As, backed by three Ga", "place": "1.3 Å into the GaAs from interface 1, the upper (110) face of GaAs under HfO₂", "stack": "HfO₂ on GaAs(110)", "series": ["H that takes the H off one passivated site (at H101, a dangling bond on As, backed by three Ga) in a stack of HfO₂ on GaAs(110), by that H", "the step X–H + H in a bond of the channel → bare X + H₂, in a cell of charge +1 (X is the site's own atom), at the dangling bonds in a stack of HfO₂ on GaAs(110)"], "model": "The clean cell has 217 atoms and is 11.3 × 12.0 Å in the plane. It repeats 16 Å of GaAs and 11 Å of amorphous HfO₂, with no vacuum. The cell is a periodic stack of 16 Å of GaAs(110), at its own r²SCAN lattice in the plane, and 11 Å of amorphous HfO₂, of about 9.7 g/cm³. The channel's two faces have 10 As–Hf, 10 Ga–O, 2 Ga–H and 2 As–H bonds. The film has just enough oxygen to close every shell. The learned potentials NEP89 and PET-MAD melted the film and cooled it over about 160 ps, with restraints that kept the faces' chosen bonds, the layers and a small dipole, and kept it from crystallising. It was chosen from several such quenches for a clean gap and a weak field in the channel, in r²SCAN. r²SCAN made and undid 12 defects in it, to let it settle, and relaxed its atoms and its period. A real interface has many local structures, and this is only one model. Its faces' As was allowed to bond to the film's metal but not to O, which sets a large dipole. One As atom there is threefold. In HSE06 the film's bands, and probably its defects' levels with them, lie 1.1 eV lower against the channel than on a cation-terminated (001) face, and the barrier for electrons is 1.0 eV in place of 2.1.", "method": "Plane-wave PAW DFT in our DFT code, with waves that fade out about a cutoff of 510 eV and end at 561, the one k-point (¼, ¼, ¼) and 0.01 eV of Gaussian smearing. A model of springs sketched routes for this step, with its possible partners and the sides from which they meet. A learned potential followed those, and proposed 4 routes. The meta-GGA r²SCAN took a single point at each one's top, and relaxed the ends of each, with all atoms free in a fixed lattice. It ran a climbing-image nudged elastic band of five inner images on 2 of them, and the one with about the lowest top is given, with a preference for the named bonds and for low ends. The screened hybrid HSE06 then relaxed that route's ends and band again. The values in the double range-separated hybrid HISS are single points on HSE06's structures. A charge's periodic images are removed by this study's own solution of Komsa and Pasquarello's model for layered dielectrics. A band edge is the bulk's in the same functional, lined up by the potential in its layer. Every functional's start, top and end were solved with a search for lower electronic states. This is one step at one site of one model, and another mechanism can be lower. The energies have no vibrations, tunnelling or temperature.", "known_errors": "Against 10 measured activation energies of H₂'s reaction with dangling bonds and of the H's loss, with zero-point terms, HSE06 was 0.35 eV off on average (16% of their size). That missed our marks, but beat predicting no change between like cases. The others' mean misses were: HISS 0.36 eV (17%), r²SCAN 0.39 eV (18%). At the Si and Ge of a channel, its barriers counted from H₂ in the gas were on average 0.33 eV too low (21%), and its energies to free an H atom 0.48 eV too high (18%). Some of the measured barriers count from H₂ dissolved in the oxide, which could move that first error by 0.1 eV (6%) either way. Those are all in Si, SiGe, SiC or SiO₂, and no other material's, passivant's or step's energy was checked. This stack's HSE06 barrier for holes from GaAs into amorphous HfO₂, as a mean over its interfaces, is 0.92 eV (38%) over the median of 3 laboratories' measurements, which span 0.8 eV. This stack's HSE06 barrier for electrons from the valence edge of GaAs into amorphous HfO₂, as a mean over its interfaces, is 1.04 eV (32%) under one laboratory's measurement. In 162 cases drawn at random, a wider search from another seed found a top over 0.1 eV lower in r²SCAN for 11, by up to 1.05 eV (65% of its barrier). In 124 cases, VASP's r²SCAN barrier on the same structures differed by 0.01 eV on average (0.9%).", "notes": ["In HSE06 As93 doesn't end bare, but bonded to Hf131 too.", "In HSE06 and r²SCAN H219 starts on As95 alone, and not midway in a bond.", "In r²SCAN another route's end, with the products placed otherwise, lies 0.18 eV under this one's, so the barrier from there is that much higher.", "In HSE06, HISS and r²SCAN the end has two holes in the stack's own bands, or on atoms further from the site. Its energy then may depend on this thin cell, so no barrier or reaction energy uses it."], "conventions": "The reaction energy is the end's less the start's. Each is this route's own local minimum, with the reactants or the products side by side, and their lowest form can lie well under it. Atoms keep their numbers in the clean stack, but for added ones and the site's own H, which follow those, and z runs across the layers. Each near atom is given in one periodic image, so a bond may cross the cell's edge. An IAO charge is an atom's charge in our DFT code's intrinsic atomic orbitals. This thin cell's gap is wider than the bulk's, so it can hold a carrier on atoms that it would leave in a thick layer.", "bonds_in_HSE06": {"broken": ["As93–H218", "As95–H219"], "formed": ["As93–Hf131", "As95–Hf208", "Hf172–H219", "H218–H219"]}, "barrier_eV": {"HSE06": 1.95, "HISS": 2.31, "r²SCAN": 1.68}, "agreement_of_the_functionals": {"spread_of_the_barrier": "0.63 eV, or 32% of HSE06's barrier"}, "paths": {"HSE06": {"distance_along_it_angstrom": [0.0, 0.83, 1.77, 2.04, 2.63, 3.32, 3.85], "uncorrected_energy_eV": [0.0, 0.19, 0.85, 1.14, 1.95, 1.46, 1.37], "lengths_angstrom": {"Ga88–H219": [3.34, 3.09, 2.78, 2.69, 2.59, 2.72, 2.9], "As93–Hf131": [3.5, 3.43, 3.29, 3.24, 3.19, 3.03, 2.97], "As93–H218": [1.51, 1.52, 1.54, 1.54, 1.9, 2.37, 2.52], "As95–Hf208": [3.32, 3.32, 3.22, 3.2, 3.17, 3.04, 2.97], "As95–H219": [1.51, 1.51, 1.52, 1.53, 1.89, 2.33, 2.5], "Hf172–H219": [2.99, 2.83, 2.82, 2.85, 2.84, 2.58, 2.42], "H218–H219": [4.35, 3.31, 2.09, 1.75, 0.94, 0.76, 0.76]}}, "r²SCAN": {"distance_along_it_angstrom": [0.0, 0.61, 1.35, 1.99, 2.56, 3.27, 3.86], "uncorrected_energy_eV": [0.0, 0.1, 0.47, 1.03, 1.69, 1.06, 0.94], "lengths_angstrom": {"Ga88–H219": [3.34, 3.16, 2.91, 2.71, 2.58, 2.7, 2.91], "As93–Hf131": [3.5, 3.45, 3.36, 3.25, 3.18, 3.03, 2.97], "As93–H218": [1.51, 1.52, 1.53, 1.54, 1.82, 2.35, 2.54], "As95–Hf208": [3.3, 3.31, 3.25, 3.19, 3.16, 3.03, 2.96], "As95–H219": [1.51, 1.51, 1.51, 1.53, 1.82, 2.31, 2.49], "Hf172–H219": [2.98, 2.85, 2.78, 2.83, 2.84, 2.56, 2.38], "H218–H219": [4.34, 3.58, 2.63, 1.81, 1.02, 0.76, 0.76]}}}, "hydrogen's_vibrations_in_r²SCAN": {"moving_atoms_with_all_others_held": ["H218", "H219"], "harmonic_modes_per_cm": {"start": [507, 524, 536, 560, 2169, 2184], "top": ["1090i", 528, 802, 983, 1043, 1207], "end": [229, 337, 533, 683, 782, 4126]}, "zero_point_energy_to_add_eV": {"barrier": {"H": -0.119, "D": -0.084}, "reverse_barrier": {"H": -0.132, "D": -0.093}, "reaction_energy": {"H": 0.013, "D": 0.009}}}, "rates": {"about": "Estimates as (kT/h) exp(−barrier/kT), with any zero-point term above, and with no entropy or tunnelling. They are for atoms that already lie as at that end, so the supply of a reactant isn't in them. A barrier under 0.15 eV has none, nor has a path with no top between its ends, or an end that is held or that lies over a dip. The isotope ratio is from the harmonic partition functions of the modes above. An error of 0.1 eV is a factor of 18 at 125 °C, and of 6 at 400 °C.", "forward at 125 °C": {"log10_per_second": {"HSE06": -10.3, "HISS": -14.8, "r²SCAN": -6.8}, "spread_in_decades": 8.0, "rate_over_that_with_D_for_every_moving_H": 3.4}, "forward at 400 °C": {"log10_per_second": {"HSE06": -0.6, "HISS": -3.3, "r²SCAN": 1.5}, "spread_in_decades": 4.8, "rate_over_that_with_D_for_every_moving_H": 2.2}}, "electrons_in_HSE06": {"gap of GaAs, eV": 1.25, "start": {"iao_charges": {"H218": 0.0, "H219": 0.02, "As93": -0.05, "Ga88": 0.36, "As95": -0.07}}, "top": {"iao_charges": {"H218": 0.01, "H219": 0.01, "As93": -0.15, "Ga88": 0.35, "As95": -0.17}, "localised orbitals over the valence edge of GaAs": [{"eV": -0.15, "spin": "both", "filling": 0.0, "largest_shares": {"As95": 0.17, "As93": 0.16, "Ga90": 0.07, "Ga85": 0.06}}]}, "end": {"iao_charges": {"H218": 0.02, "H219": 0.02, "As93": -0.29, "Ga88": 0.36, "As95": -0.31}}}, "ends_in_HSE06": {"start": [{"atom": "H218", "bonds_angstrom": {"As93": 1.511}}, {"atom": "H219", "bonds_angstrom": {"As95": 1.513}}, {"atom": "As93", "bonds_angstrom": {"H218": 1.511, "Ga88": 2.409, "Ga82": 2.482, "Ga85": 2.519}, "bond_angles_degrees": [99.9, 103.1, 109.9, 111.0, 114.0, 117.2]}, {"atom": "Ga88", "bonds_angstrom": {"O98": 1.926, "As93": 2.409, "As95": 2.481, "As73": 2.521}, "bond_angles_degrees": [94.5, 99.3, 101.4, 110.5, 118.0, 134.3]}, {"atom": "As95", "bonds_angstrom": {"H219": 1.513, "Ga88": 2.481, "Ga90": 2.499, "Ga84": 2.533}, "bond_angles_degrees": [96.2, 106.3, 107.0, 111.0, 114.2, 119.5]}], "end": [{"atom": "H218", "bonds_angstrom": {"H219": 0.757}}, {"atom": "H219", "bonds_angstrom": {"H218": 0.757, "Hf172": 2.419}, "bond_angles_degrees": [85.8]}, {"atom": "As93", "bonds_angstrom": {"Ga88": 2.427, "Ga85": 2.449, "Ga82": 2.465, "Hf131": 2.97}, "bond_angles_degrees": [84.9, 97.4, 103.2, 104.0, 118.0, 149.9]}, {"atom": "Ga88", "bonds_angstrom": {"O98": 1.951, "As93": 2.427, "As95": 2.452, "As73": 2.528}, "bond_angles_degrees": [85.4, 103.1, 106.8, 107.4, 121.9, 133.1]}, {"atom": "As95", "bonds_angstrom": {"Ga90": 2.427, "Ga88": 2.452, "Ga84": 2.455, "Hf208": 2.969}, "bond_angles_degrees": [72.6, 102.0, 106.2, 107.1, 118.2, 144.3]}]}, "near_atoms_in_HSE06_angstrom": {"start": {"H219": [-0.13, -1.77, 0.19], "H218": [0.02, 2.57, 0.16], "As95": [1.01, -1.67, -0.79], "O102": [-2.38, -0.23, 0.46], "Ga88": [2.24, 0.47, -0.5], "As93": [1.06, 2.52, -0.95], "Hf172": [-1.69, -0.27, 2.27], "O122": [0.09, -1.23, 2.59], "O171": [-0.38, 1.45, 2.56], "O98": [2.5, 0.85, 1.37], "Ga84": [-0.42, -1.76, -2.88], "As79": [-1.67, 0.31, -2.97], "Ga94": [-3.22, 0.19, -1.19], "Ga82": [-0.44, 2.42, -2.93], "Hf131": [1.47, 2.48, 2.53], "Hf208": [1.36, -2.87, 2.28], "O135": [-3.06, 1.33, 2.32], "H103": [-2.26, -3.43, 0.55], "Hf182": [-1.99, 3.0, 2.49], "Ga90": [2.26, -3.83, -0.69], "O173": [0.14, 3.95, 2.19], "O112": [-0.23, -4.0, 2.07], "As73": [3.77, 0.34, -2.5], "O100": [-1.89, 4.26, 0.83], "Hf169": [3.73, 0.32, 2.93], "O99": [2.81, -3.85, 1.18], "Ga96": [-3.25, -3.65, -0.64], "Ga85": [2.41, 4.64, -1.0], "Hf179": [-0.59, 5.75, 1.61]}, "top, those over 0.1 Å from the start": {"H219": [0.0, 0.0, 0.0], "H218": [0.02, 0.94, 0.0], "As95": [0.99, -1.49, -0.6], "O102": [-2.5, -0.27, 0.49], "Ga88": [2.48, 0.45, -0.62], "As93": [1.03, 2.37, -0.74], "O98": [2.59, 0.8, 1.32], "Ga84": [-0.34, -1.75, -2.72], "Ga82": [-0.38, 2.4, -2.79], "Hf131": [1.47, 2.44, 2.42], "As73": [3.9, 0.33, -2.61]}, "end, those over 0.1 Å from the start": {"H219": [-0.52, 0.09, 0.14], "H218": [-0.38, 0.79, 0.39], "As95": [1.05, -1.73, -0.54], "O102": [-2.65, -0.42, 0.53], "Ga88": [2.29, 0.39, -0.55], "As93": [1.15, 2.53, -0.59], "O98": [2.56, 0.74, 1.35], "Ga84": [-0.3, -1.79, -2.6], "As79": [-1.58, 0.32, -2.84], "Ga94": [-3.28, 0.09, -1.19], "Ga82": [-0.28, 2.41, -2.59], "Hf131": [1.45, 2.45, 2.36], "Ga85": [2.5, 4.54, -0.98]}}, "other_routes_in_r²SCAN": ["Its top lies 0.13 eV over the given one's."], "run_times": ["r²SCAN relaxation in our DFT code (217 atoms): 143 s on 16 vCPUs (AMD EPYC).", "r²SCAN single point with a search for lower states in our DFT code, 5 runs (216 to 218 atoms): 255 to 801 s each on 32 vCPUs (AMD EPYC, Intel Xeon).", "sketches of the reaction's routes from a model of springs: 4 s on 2 vCPUs (AMD EPYC).", "searches for saddles and their ends with a learned potential, and not DFT (218 atoms): 58 s on one shared H100.", "r²SCAN single point in our DFT code, 4 runs (218 atoms): 93 to 213 s each on 16 vCPUs (AMD EPYC, Intel Xeon).", "r²SCAN relaxation of a reaction's end in our DFT code, 8 runs (218 atoms): 193 to 614 s each on 16 vCPUs (AMD EPYC, Intel Xeon).", "r²SCAN elastic band in our DFT code, 2 runs (218 atoms): 1,046 to 1,695 s each on 32 vCPUs (AMD EPYC, Intel Xeon).", "r²SCAN relaxation of a reaction's end in our DFT code (216 atoms): 381 s on 32 vCPUs (Intel Xeon).", "HSE06 relaxation in our DFT code (217 atoms): 416 s on 32 vCPUs (AMD EPYC).", "HSE06 single point with a search for lower states in our DFT code, 5 runs (216 to 218 atoms): 73 to 85 s each on one H100.", "HSE06 relaxation of a reaction's end in our DFT code, 3 runs (216 to 218 atoms): 311 to 3,303 s each on 32 vCPUs (AMD EPYC, AMD EPYC 9755).", "HSE06 elastic band in our DFT code (218 atoms): 179 s on one H100.", "HISS single point with a search for lower states in our DFT code, 3 runs (218 atoms): 91 to 115 s each on one H100.", "HISS single point with a search for lower states in our DFT code (217 atoms): 97 s on one H200.", "HISS single point with a search for lower states in our DFT code (216 atoms): 1,539 s on 60 vCPUs (AMD EPYC).", "r²SCAN displacements of hydrogen in our DFT code, 3 runs (218 atoms): 653 to 1,145 s each on 16 vCPUs (AMD EPYC, Intel Xeon 6975P-C)."]}